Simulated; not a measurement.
{"material": "P6₃mc AlN(10-10) on Im-3m W(100)", "what": "A dielectric film's permittivity, and the inverse capacitance of its ideal interface, calculated in r²SCAN+rVV10", "check_against_measurements": "The interface capacitance from this method failed its check against measurements, so it is only an ideal, abrupt interface's and shouldn't be taken for a real device's. On six measured capacitors it did worse than guessing, being about 60 m²/F too low for two of amorphous Al₂O₃, for which sapphire stood in, and from 7 too low to 9 too high for the others. The permittivities were far better than guessing, but also missed the bars that were set beforehand: the static one through a few crystals with soft modes, and the electronic one narrowly.", "cell": {"method": "Both lattices are from r²SCAN+rVV10 in VASP, and the electrode is strained to fit the film. This is the pair's smallest fit, whose faces needn't be those that would grow. The learned potential PET-MAD, with D3's dispersion, relaxed 32 placings and chose the endings and how the two lie. r²SCAN+rVV10 in our DFT code then relaxed the stack to 0.01 eV/Å, within any symmetry that it nearly had, and with the electrode's last 3 Å held where that potential left it. The DFT runs have no spin. It wasn't searched for unstable modes, and nothing tests whether the two would react.", "film": {"bulk_lattice_lengths_A": [3.102, 3.102, 4.972], "atoms": 64, "thickness_between_outer_atoms_A": 19.8, "plane_at_the_interface_before_relaxing": "2 Al and 2 N"}, "electrode": {"bulk_lattice_lengths_A": [3.159, 3.159, 3.159], "atoms": 21, "thickness_between_outer_atoms_A": 9.2, "plane_at_the_interface_before_relaxing": "3 W", "strain_in_the_plane": "+4.9% and −1.8%"}, "shortest_distance_across": "2.33 Å, from the electrode's W to the film's N"}, "definitions": "The permittivity is along the film's normal. For a film of thickness t, 1/C per area is t/(ε ε₀) plus this one interface's inverse capacitance, and a capacitor's other interface adds its own. t counts from where the film would begin if all its atoms had the density of its middle, and each Å by which that plane is moved into the film adds 11.29/ε m²/F. A negative value only means that the film acts thinner than t. The added oxide thickness is the same quantity in Å of SiO₂. The electrode's imperfect screening is included. A small part of that, the Fermi level's rise within its bands, was worked out from its levels outside the program. Here t counts from 0.84 Å above the electrode's highest atom. Our DFT code's own output counts t from the input's dielectric_boundary, midway between the two sides, and lacks that small part, so it prints another value.", "with_relaxed_ions": {"method": "r²SCAN+rVV10, on 8×3 k-points with 0.15 eV of Gaussian smearing. A charged sheet over the film draws in 3×10¹² electrons per cm², and the values come from a straight line through the potential's change in the film. The ions relax in its field, at 0 K, with the film free along its normal and in shear but clamped in its plane. Constant forces cancel those that the first relaxation left.", "program": "Our DFT code (PAW, 500 eV)", "known_error": "The permittivity was a median of 4% from measurements at room temperature, on 39 crystals, but four of the five measured above 30 came out 18 to 110% too high. The inverse capacitance failed its check, and in trials on about 40 stacks a thicker film, a tighter relaxation or an electrode's finer k-mesh moved it by up to 0.8 m²/F, but for one that then fell into another structure.", "errors_from_the_lines_bend_and_any_leak_alone": {"permittivity": 0.07, "inverse_capacitance_m2_per_F": 0.1}, "static_permittivity": 7.88, "inverse_interface_capacitance_m2_per_F": -1.3, "added_oxide_thickness_A": -0.5}, "with_frozen_ions": {"method": "r²SCAN+rVV10, on 8×3 k-points with 0.15 eV of Gaussian smearing. A charged sheet over the film draws in 3×10¹² electrons per cm², and the values come from a straight line through the potential's change in the film. The ions are frozen.", "program": "Our DFT code (PAW, 500 eV)", "known_error": "The permittivity was 5% too high on average, against 36 measured crystals. This inverse capacitance wasn't compared with measurements. A k-mesh twice as fine moved it by up to 0.3 m²/F on ten electrodes. VASP repeated it within 0.5 on five of the six stacks that had a value in both codes.", "errors_from_the_lines_bend_and_any_leak_alone": {"permittivity": 0.02, "inverse_capacitance_m2_per_F": 0.1}, "electronic_permittivity": 4.2, "inverse_interface_capacitance_m2_per_F": -1.9, "added_oxide_thickness_A": -0.7}, "bulk_crystal": {"method": "The dielectric response of the film's bulk crystal in r²SCAN+rVV10, along the film's normal, at 0 K and in a fixed cell", "program": "our DFT code", "known_error": "Against measurements, the electronic value was 5% too high on average (41 crystals). The static one was a median of 5% off (43), but up to 60% too high where a mode is soft, and over three times too high in rutile.", "pressure_at_this_lattice_GPa": 0.3, "static_permittivity": 7.74, "electronic_permittivity": 4.19}, "structure": {"about": "As relaxed above. The first 64 atoms are the film's.", "cell_in_the_plane_A": [[3.102, 0.0], [0.0, 9.944]], "symbols": "Al N Al N Al N Al N Al N Al N Al N Al N Al N Al N Al N Al N Al N Al N Al N Al N Al N Al N Al N Al N Al N Al N Al N Al N Al N Al N Al N Al N Al N Al N Al N Al N W W W W W W W W W W W W W W W W W W W W W", "positions_A": "1.55 4.77 36.43; 1.55 3.02 36.63; 3.10 2.44 35.86; 3.10 0.54 35.79; 3.10 4.88 33.95; 3.10 3.00 33.99; 1.55 2.42 33.11; 1.55 0.51 33.09; 1.55 4.89 31.30; 1.55 3.00 31.30; 0.00 2.41 30.41; 0.00 0.51 30.40; 3.10 4.90 28.61; 3.10 3.00 28.62; 1.55 2.41 27.72; 1.55 0.51 27.71; 1.55 4.90 25.93; 1.55 3.00 25.93; 0.00 2.41 25.04; 0.00 0.51 25.01; 3.10 4.90 23.25; 3.10 3.00 23.25; 1.55 2.41 22.36; 1.55 0.51 22.31; 1.55 4.90 20.59; 1.55 3.00 20.58; 0.00 2.38 19.68; 3.10 0.49 19.58; 0.00 4.85 18.01; 0.00 3.04 17.97; 1.55 2.69 16.93; 1.55 0.77 16.88; 1.55 9.74 36.43; 1.55 7.99 36.63; 3.10 7.41 35.86; 3.10 5.51 35.79; 3.10 9.85 33.95; 3.10 7.97 33.99; 1.55 7.39 33.10; 1.55 5.49 33.09; 1.55 9.86 31.29; 1.55 7.97 31.30; 0.00 7.38 30.40; 0.00 5.49 30.41; 3.10 9.87 28.61; 3.10 7.97 28.61; 1.55 7.38 27.71; 1.55 5.49 27.72; 1.55 9.87 25.91; 1.55 7.97 25.92; 0.00 7.39 25.02; 0.00 5.49 25.04; 3.10 9.87 23.21; 3.10 7.98 23.22; 1.55 7.39 22.32; 1.55 5.49 22.37; 1.55 9.87 20.50; 1.55 7.98 20.51; 0.00 7.43 19.61; 0.00 5.54 19.72; 0.00 -0.03 17.73; 0.00 7.98 17.76; 1.55 7.18 16.87; 1.55 5.30 17.02; 0.00 4.74 6.00; 1.55 6.40 7.36; 0.00 4.74 9.00; 1.55 6.36 10.53; 0.00 4.70 12.15; 1.55 6.42 13.63; 0.00 8.11 15.01; 0.00 1.42 6.00; 1.55 3.08 7.36; 0.00 1.42 9.00; 1.55 3.09 10.57; 0.00 1.46 12.12; 1.55 3.06 13.83; 0.00 4.95 15.23; 0.00 8.05 6.00; 1.55 9.71 7.36; 0.00 8.05 9.00; 1.55 9.73 10.51; 0.00 8.03 12.00; 1.55 9.67 13.56; 0.00 1.13 15.18"}, "run_times": ["structure search with the learned potential PET-MAD and D3 (85 atoms): 139 s on 16 vCPUs (AMD EPYC).", "r²SCAN+rVV10 relaxation of the stack in our DFT code (85 atoms): 147 s on 16 vCPUs (AMD EPYC).", "r²SCAN+rVV10 gating of the stack with frozen ions in our DFT code (85 atoms): 238 s on 16 vCPUs (AMD EPYC).", "r²SCAN+rVV10 gating of the stack with relaxed ions in our DFT code (85 atoms): 926 s on 16 vCPUs (AMD EPYC).", "r²SCAN+rVV10 dielectric response of the bulk crystal in our DFT code (4 atoms): 18 s on 16 vCPUs (AMD EPYC)."]}